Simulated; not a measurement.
{"formula": "Tl3USe4", "space_group": "P2/c", "property": "orbital make-up of the electronic states", "method": {"name": "r²SCAN+rVV10, with Löwdin's projections of the states", "program": "our DFT code", "known_error": "In our tests on 61 crystals, our DFT code and VASP agreed within 0.05 eV on a centre and 1 point on a share nine times in ten, but another choice of orbitals often changes a share by 10 to 60% of itself, and typically moves a centre by 0.1 eV, or by 0.3 for an early metal's d and 0.7 for a metal's p."}, "notes": ["Our DFT code projects the states on free atoms' orbitals, made orthogonal by Löwdin's method, and our own script averages over energy, so counts and shares are approximate.", "A shell's centre is the mean energy of the middle 80% of its filled states, over all its element's atoms, and its marks are the means around their 10% and 90% points. Its count includes its share of the bonds, so a formally empty shell has one too.", "Energies are from the valence-band top, and states are counted down to −12 eV, or −17 for Tl 6s, Tl 6p, U 6d and Se 4p. A shell may have gaps between its marks, so its centre is a mean and needn't be a level. Weight in a distant band can pull a mark far out, and the centre too.", "In reality the 5f states of U are much changed by spin–orbit coupling and by correlation, which are left out, so their figures are only a rough guide.", "The shares of the highest filled and the lowest empty state are means over any states that are degenerate with them. Those within 0.3 eV can differ, since a flatter band nearby can outweigh that state.", "The rest of the states lies in shells that aren't named, such as most elements' outer s, or in no orbital, as between the atoms. Most metals' empty p shells aren't projected on, so their neighbours' counts and shares take in part of that weight.", "The d shell of U is wide enough to take in part of the neighbours' states, so its weight in the filled states can be too high.", "These states are calculated without spin–orbit coupling, which would split Se 4p and Tl 6p.", "The remaining notes are on the crystal's structure and ground state.", "A partly filled 5f shell has several states in r²SCAN, and a calculation can end in one that is up to 0.1 eV per atom above the lowest, with another gap and another ranking of the magnetic orders.", "The ground state's moments on uranium are the spins alone, without the orbital moments that spin–orbit coupling brings. The real moments on uranium, and their order, may be quite different, or they may vanish.", "r²SCAN puts the filled 5f levels of uranium too high and the empty ones too low, so the real gap may be much wider than r²SCAN's.", "With spin–orbit coupling a gap in r²SCAN+rVV10 is usually too narrow, so it needn't be nearer the real one than the gap without.", "r²SCAN+rVV10 can choose the wrong magnetic order, or give one to a crystal that really has none."], "caution": "The crystal's structure or ground state is in some doubt; see the notes after the results.", "values": {"filled_shells": {"Tl 6s": {"electrons_per_atom": 1.9, "centre_eV": -4.3, "lower_mark_eV": -5.7, "upper_mark_eV": -0.5}, "Tl 6p": {"electrons_per_atom": 1.0, "centre_eV": null, "lower_mark_eV": null, "upper_mark_eV": -1.2}, "U 6d": {"electrons_per_atom": 2.6, "centre_eV": null, "lower_mark_eV": null, "upper_mark_eV": -0.9}, "U 5f": {"electrons_per_atom": 2.8, "centre_eV": -0.92, "lower_mark_eV": -2.0, "upper_mark_eV": -0.3}, "Se 4p": {"electrons_per_atom": 4.3, "centre_eV": -2.03, "lower_mark_eV": -4.1, "upper_mark_eV": -0.7}}, "shares_within_0.3_eV_of_the_valence_band_top_percent": {"Se 4p": 47, "Tl 6s": 26, "U 5f": 15, "U 6d": 9, "Tl 6p": 2, "the rest": 2}, "shares_within_0.3_eV_of_the_conduction_band_bottom_percent": {"U 5f": 75, "Se 4p": 16, "Tl 6p": 4, "U 6d": 2, "Tl 6s": 1, "the rest": 2}, "shares_of_the_highest_filled_state_percent": {"Se 4p": 43, "Tl 6s": 32, "U 6d": 16, "U 5f": 8, "the rest": 2}, "shares_of_the_lowest_empty_state_percent": {"U 5f": 79, "Se 4p": 10, "U 6d": 4, "Tl 6p": 4, "the rest": 2}}, "structure": {"cell": {"a": 7.898, "b": 8.936, "c": 7.372, "beta": 109.03}, "sites": [["Tl", "2e", 0, 0.1006, 0.25], ["Tl", "2e", 0, 0.6189, 0.25], ["Tl", "2f", 0.5, 0.8915, 0.25], ["U", "2f", 0.5, 0.3832, 0.25], ["Se", "4g", 0.2781, 0.172, 0.0404], ["Se", "4g", 0.2989, 0.3937, 0.503]], "relaxed_in": "r²SCAN+rVV10", "starting_structure": "a calculated one from the Alexandria database"}, "ground_state": {"method": "r²SCAN+rVV10", "program": "our DFT code", "energy_above_hull_meV_per_atom": 10, "magnetic_order": "antiferromagnetic"}, "notes_on_the_results": {"notes": ["Part of Tl 6p lies far down, among the s bands, which pull its lower mark down to −12.2 eV, and can pull its centre too, which comes out at −3.87 eV, so neither is given as a value.", "Part of U 6d lies far down, among the s bands, which pull its lower mark down to −12.4 eV, and can pull its centre too, which comes out at −3.92 eV, so neither is given as a value.", "The remaining notes are on the crystal's structure and ground state.", "The ground state's band edges weren't searched for again with spin–orbit coupling, so its gap with that may be too wide."]}, "run_times": {"this_property": ["Our DFT code, r²SCAN+rVV10 single point with density of states (32 atoms, 48 k-points, 224-point k-mesh for the density of states, spin-polarised): 6.7 min on 16 vCPUs (AMD EPYC)."]}}